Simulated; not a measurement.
{"formula": "HgSb4S8", "space_group": "C2/c", "property": "relaxed structure and ground state", "method": {"name": "r²SCAN-L", "program": "VASP 6.6.1", "in_general": "The crystal is relaxed with density functional theory in VASP, a plane-wave PAW code, using r²SCAN-L, a meta-GGA functional that takes the density's Laplacian in place of the orbitals' kinetic energy, with spin. DFT starts from a learned potential's guess (PET-MAD or PET-OMat) where that lies near the starting structure, and from the starting structure too where the guess goes far. A few collinear magnetic orders are tried wherever a moment survives, and the relaxation keeps the starting symmetry unless such an order lowers it. All this is at 0 K, for perfectly ordered crystals, without zero-point energy, spin–orbit coupling, a Hubbard U or long-range dispersion forces. VASP gives the energies, forces and stresses, and our own optimiser moves the atoms and the cell, with the stress corrected for the finite cutoff. With moments it converges badly in VASP at these settings. In our tests on 16 small magnets a tenth of its runs failed, and only four crystals had a result after four or more hours on 16 CPUs. Four elements that it doesn't take here converged in it to energies that seem too low by over 0.1 eV per atom, and a compound could do the same.", "caveats": ["In our tests this functional took one or more elements, which it isn't run on, to energies that seem too low by over 0.1 eV per atom. A compound could do the same."]}, "structure": {"cell": {"a": 21.994, "b": 4.119, "c": 30.562, "beta": 103.8}, "sites": [["Hg", "4a", 0, 0, 0], ["Hg", "4e", 0, 0.5045, 0.25], ["Sb", "8f", 0.0721, 0.0948, 0.8691], ["Sb", "8f", 0.0724, 0.4071, 0.1189], ["Sb", "8f", 0.2147, 0.4232, 0.0425], ["Sb", "8f", 0.2151, 0.1268, 0.7915], ["S", "8f", 0.0385, 0.015, 0.6714], ["S", "8f", 0.0378, 0.4859, 0.4218], ["S", "8f", 0.0917, -0.0072, 0.5594], ["S", "8f", 0.0908, 0.4989, 0.31], ["S", "8f", 0.1831, 0.4585, 0.2287], ["S", "8f", 0.1837, 0.0214, 0.9788], ["S", "8f", 0.2235, 0.0262, 0.6487], ["S", "8f", 0.2231, 0.4815, 0.8988]], "relaxed_in": "r²SCAN-L", "starting_structure": "a measured one from the Crystallography Open Database", "before_relaxation": {"space_group": "C2/c", "cell": {"a": 21.426, "b": 3.995, "c": 30.154, "beta": 104.26}, "sites": [["Hg", "4a", 0, 0, 0], ["Hg", "4e", 0, 0.4966, 0.25], ["Sb", "8f", 0.0747, 0.062, 0.8695], ["Sb", "8f", 0.0751, 0.4411, 0.1194], ["Sb", "8f", 0.2133, 0.435, 0.0423], ["Sb", "8f", 0.2137, 0.1015, 0.7917], ["S", "8f", 0.0394, 0.0128, 0.6727], ["S", "8f", 0.0387, 0.4879, 0.4226], ["S", "8f", 0.0936, 0.0013, 0.5595], ["S", "8f", 0.0937, 0.4915, 0.3101], ["S", "8f", 0.1814, 0.4673, 0.2278], ["S", "8f", 0.1817, 0.0138, 0.978], ["S", "8f", 0.2224, 0.0226, 0.6487], ["S", "8f", 0.2219, 0.4866, 0.8986]]}}, "values": {"volume_Å3_per_atom": 25.86, "density_g_per_cm3": 4.66, "formation_energy_eV_per_atom": -0.279, "band_gap_eV": 1.48, "least_direct_gap_eV": 1.76, "magnetic_order": "none"}, "measured": ["Measured at an unlisted temperature: a = 21.426 Å, b = 3.995 Å, c = 30.154 Å and β = 104.26° (Borisov et al., Crystallography Reports 55, 224, 2010; COD 9017849). The relaxed volume is 7.5% larger. In the measured cell, the relaxed fractional coordinates put every atom within 0.15 Å of its measured place."], "notes_on_the_results": {"notes": ["Relaxed HgSb₄S₈: space group C2/c, 52 atoms in the primitive cell, 25.86 Å³ per atom, 4.66 g/cm³", "Neighbours: Hg1 and Hg2 have 2 S at 2.37 Å (179 to 180° apart) [4 more S at 3.37 to 3.47 Å]. Sb1, Sb2 and Sb3 have 5 S (3 at 2.47 to 2.60 and 2 at 3.06 to 3.16 Å) [more S from 3.34 Å]. Sb4 has 6 S (3 at 2.48 to 2.59 and 3 at 3.06 to 3.30 Å) [1 more S at 3.55 Å]. S1, S2, S5 and S6 have 3 Sb (2 at 2.47 to 2.60 and 1 at 3.06 to 3.11 Å, the nearest two 93 to 100° apart). S3 has 1 Hg at 2.37 Å and 2 Sb at 2.56 and 3.16 Å. S4 has 1 Hg at 2.37 Å and 3 Sb (1 at 2.57, 1 at 3.13 and 1 at 3.30 Å). S7 and S8 have 1 S at 2.08 Å and 2 Sb (1 at 2.59 and 1 at 3.15 to 3.18 Å). The shortest Sb–Sb distance is 3.62 Å and Hg–Sb 3.97 Å.", "The strongest bonds, judged by their lengths, form layers, and the shortest contact between those is Sb–S at 3.30 Å.", "DFT ends in this structure both from the starting structure and from a learned potential's guess.", "Formation energy: −0.279 eV per atom, from fcc Hg (space group Fm-3m, not its usual form), rhombohedral Sb (space group R-3m) and orthorhombic S₈ (space group Fddd).", "Magnetism: no moments survive from a start with parallel spins.", "Band gap (r²SCAN-L): 1.48 eV, indirect, from a point near k = (0, 0.24, 0) to a point near k = (0.67, 0, −0.67). The least direct gap is 1.76 eV, at a point near k = (0.44, 0.24, 0.18). Here k is in the reciprocal axes of the conventional cell."]}, "run_times": {"this_calculation": ["The learned potential PET-MAD, first guess at the structure, which DFT may not use (52 atoms): 16 s on 4 vCPUs (Intel Xeon).", "VASP, r²SCAN-L single point, 2 runs (52 atoms, 12 k-points, spin-polarised, light settings): 44 to 45 min each on 16 vCPUs.", "The learned potential PET-OMat, finite-difference Hessian to precondition DFT's relaxation, 3 runs (52 atoms): 12 to 16 s each on 4 vCPUs, summing to 44 s.", "VASP, r²SCAN-L relaxation, 3 runs (52 atoms): from 55 min (12 k-points, 5 steps) to 2.3 h (12 k-points, 11 steps) on 32 vCPUs (AMD EPYC), summing to 5.2 h.", "VASP, r²SCAN-L single point with band energies (52 atoms, 12 k-points, bands at 150 k-points): 3.4 h on 32 vCPUs (AMD EPYC).", "Together these used 299 vCPU-hours."]}}